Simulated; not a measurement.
{"formula": "La2Ti2O7", "space_group": "P2_1", "property": "dielectric response", "method": {"name": "r²SCAN perturbation theory, at 0 K", "program": "dft", "known_error": "In our tests against measurements, in r²SCAN, electronic permittivities over 5, in transition metals' compounds, were typically 16% too high (12 crystals), and static ones over 40 were from 6 to 130% too high, the largest worst (8, mostly measured at room temperature)."}, "notes": ["The indices and the reflectance, at normal incidence, hold well below the gap and above the vibrations, and the polarisability is by Clausius and Mossotti's relation. A single permittivity is a mean over directions, and the single index and the reflectance follow from the mean electronic permittivity. The principal indices are listed lowest first, and the birefringence is their spread.", "Tensors have x along a and y in the plane of a and b, and a Born tensor is that of the atom at its site's listed position, with a row for each direction of the field. An element's sites are numbered in the structure's order.", "The listed frequencies are harmonic, at Γ and transverse, with each degenerate set given once. Stability away from Γ wasn't calculated.", "The static permittivity is for a cell that keeps its shape, so it leaves out any part from a piezoelectric strain.", "The remaining notes are on the crystal's structure and ground state.", "In a wide-gap oxide of Ti, V, Nb, Ta, Mo or W, the gap in r²SCAN is typically 0 to 15% below the measured edge of absorption, by our tests."], "structure": {"cell": {"a": 7.784, "b": 5.563, "c": 13.08, "beta": 98.58}, "sites": [["La", "2a", 0.1475, 0, 0.0819], ["La", "2a", 0.2267, 0.5901, 0.4026], ["La", "2a", 0.2792, 0.0959, 0.6148], ["La", "2a", 0.3504, 0.5433, 0.8892], ["Ti", "2a", 0.0319, 0.5842, 0.6193], ["Ti", "2a", 0.0774, 0.0534, 0.8225], ["Ti", "2a", 0.417, 0.5491, 0.1741], ["Ti", "2a", 0.4725, 0.0855, 0.379], ["O", "2a", 0.0333, 0.3305, 0.5177], ["O", "2a", 0.0297, 0.8954, 0.686], ["O", "2a", 0.0864, 0.7928, 0.9076], ["O", "2a", 0.1033, 0.3856, 0.7265], ["O", "2a", 0.1217, 0.2734, 0.9303], ["O", "2a", 0.1741, 0.6318, 0.1952], ["O", "2a", 0.2233, 0.0504, 0.3925], ["O", "2a", 0.2733, 0.6607, 0.5932], ["O", "2a", 0.3273, 0.0209, 0.8083], ["O", "2a", 0.3835, 0.278, 0.1028], ["O", "2a", 0.4033, 0.7633, 0.0611], ["O", "2a", 0.4381, 0.3998, 0.3154], ["O", "2a", 0.4761, 0.3298, 0.5197], ["O", "2a", 0.4897, 0.8915, 0.2705]], "relaxed_in": "r²SCAN", "starting_structure": "a measured one from the Crystallography Open Database"}, "values": {"static_permittivity": 61.4, "electronic_permittivity": 5.17, "ionic_permittivity": 56.2, "refractive_index": 2.27, "principal_refractive_indices": [2.207, 2.298, 2.318], "birefringence": 0.111, "reflectance_below_the_gap": 0.152, "electronic_polarisability_Å3_per_formula_unit": 19.4, "static_permittivity_tensor": [[92.7, 0, 5.9], [0, 51.9, 0], [5.9, 0, 39.7]], "electronic_permittivity_tensor": [[5.37, 0, 0.01], [0, 5.28, 0], [0.01, 0, 4.87]], "born_charges_e": [{"site": "La1", "mean": 4.48, "tensor": [[4.48, 0.09, 0.02], [0.14, 4.73, -0.34], [0.08, -0.49, 4.25]]}, {"site": "La2", "mean": 4.17, "tensor": [[4.39, -0.01, 0.01], [-0.04, 4.14, 0.53], [0.01, 0.12, 3.97]]}, {"site": "La3", "mean": 4.1, "tensor": [[4.28, -0.02, 0.01], [-0.03, 4.59, -0.33], [-0.02, -0.22, 3.44]]}, {"site": "La4", "mean": 4.49, "tensor": [[4.53, 0.06, -0.04], [0.16, 4.57, -0.05], [-0.07, 0.53, 4.38]]}, {"site": "Ti1", "mean": 5.55, "tensor": [[5.96, 0.02, 0.17], [-0.19, 6.02, 0.02], [0.14, 0.31, 4.67]]}, {"site": "Ti2", "mean": 5.63, "tensor": [[6.08, -0.65, 0.08], [0, 5.18, 0.52], [-0.13, -0.08, 5.62]]}, {"site": "Ti3", "mean": 5.5, "tensor": [[5.93, -0.6, 0], [0.08, 5.36, -0.49], [0.2, -0.07, 5.21]]}, {"site": "Ti4", "mean": 5.44, "tensor": [[5.9, 0.02, -0.17], [-0.15, 5.88, -0.05], [-0.15, -0.26, 4.54]]}, {"site": "O1", "mean": -2.81, "tensor": [[-2.44, 0.02, -0.04], [0.1, -3.18, -0.89], [0.05, -0.83, -2.82]]}, {"site": "O2", "mean": -3.04, "tensor": [[-2.39, 0.21, -0.2], [0.14, -3.57, -1.22], [-0.13, -1.18, -3.15]]}, {"site": "O3", "mean": -2.68, "tensor": [[-2.09, -0.18, 0.15], [-0.18, -3.26, 0.87], [0.18, 0.82, -2.69]]}, {"site": "O4", "mean": -2.57, "tensor": [[-1.76, 0.3, -0.33], [0.26, -2.93, 1.25], [-0.33, 1.18, -3.03]]}, {"site": "O5", "mean": -2.87, "tensor": [[-2.43, -0.08, 0.07], [-0.17, -3.08, -0.61], [0.09, -0.45, -3.1]]}, {"site": "O6", "mean": -2.87, "tensor": [[-4.78, -0.04, 0.02], [0.03, -1.83, 0.38], [-0.01, 0.33, -2.02]]}, {"site": "O7", "mean": -2.92, "tensor": [[-5.12, 0, 0.02], [0, -2.26, 0.03], [0, 0.05, -1.4]]}, {"site": "O8", "mean": -2.9, "tensor": [[-4.36, -0.01, -0.02], [0, -2.5, -0.07], [0, -0.13, -1.83]]}, {"site": "O9", "mean": -2.9, "tensor": [[-4.94, 0.03, -0.06], [0.08, -1.76, 0.12], [-0.03, 0.22, -1.99]]}, {"site": "O10", "mean": -2.63, "tensor": [[-2.28, -0.23, -0.2], [-0.24, -3.66, -1.06], [-0.26, -1.05, -1.95]]}, {"site": "O11", "mean": -2.86, "tensor": [[-2.32, -0.01, -0.08], [-0.09, -2.94, 0.68], [-0.1, 0.44, -3.31]]}, {"site": "O12", "mean": -2.98, "tensor": [[-2.45, 0.23, 0.19], [0.14, -3.52, 1.03], [0.13, 1.06, -2.96]]}, {"site": "O13", "mean": -2.79, "tensor": [[-2.46, -0.03, 0.04], [-0.1, -3.16, -0.85], [-0.04, -0.77, -2.76]]}, {"site": "O14", "mean": -2.55, "tensor": [[-1.74, 0.27, 0.36], [0.24, -2.83, -1.18], [0.38, -1.08, -3.06]]}], "infrared_active_frequencies_cm-1": [38, 46, 61, 70, 75, 75, 84, 87, 93, 93, 97, 102, 104, 110, 111, 113, 124, 128, 129, 133, 136, 139, 152, 152, 158, 159, 168, 171, 174, 175, 178, 179, 183, 185, 191, 198, 203, 209, 211, 214, 220, 223, 223, 228, 229, 234, 241, 244, 245, 252, 255, 264, 267, 272, 273, 280, 288, 288, 290, 303, 310, 315, 317, 320, 326, 328, 335, 339, 343, 347, 350, 352, 361, 364, 371, 372, 375, 379, 382, 386, 387, 389, 393, 396, 399, 414, 415, 419, 425, 429, 440, 441, 448, 451, 453, 455, 475, 477, 481, 484, 487, 496, 496, 507, 512, 516, 518, 524, 524, 537, 548, 556, 562, 563, 597, 600, 608, 615, 625, 628, 640, 723, 728, 745, 772, 779, 783, 792, 795], "permittivity_that_each_adds": [4.06, 5.72, 0.18, 0.08, 0.99, 4.39, 0.35, 0.06, 0.1, 2.31, 0.04, 0.27, 0.15, 1.08, 0.35, 7.49, 1.0, 0.81, 0.08, 0.64, 0.01, 0.3, 0.12, 0.14, 2.22, 0.33, 0.13, 0.31, 0.34, 2.67, 0.09, 2.87, 6.23, 1.32, 0.09, 0.0, 0.06, 0.32, 0.14, 0.03, 0.78, 0.01, 0.05, 0.1, 0.0, 0.01, 0.01, 0.1, 0.25, 0.11, 0.26, 0.15, 0.04, 0.03, 0.01, 0.11, 0.71, 0.13, 0.01, 0.0, 0.07, 0.12, 0.0, 0.23, 0.03, 0.19, 0.01, 0.05, 0.91, 0.32, 0.03, 0.07, 0.01, 0.02, 0.03, 0.3, 0.01, 0.05, 0.28, 0.11, 0.13, 0.32, 0.02, 0.56, 0.01, 0.0, 0.01, 0.0, 0.0, 0.0, 0.03, 0.02, 0.1, 0.05, 0.0, 0.19, 0.01, 0.0, 0.0, 0.12, 0.0, 0.01, 0.04, 0.02, 0.01, 0.01, 0.15, 0.13, 0.0, 0.47, 0.02, 0.0, 0.0, 0.01, 0.01, 0.02, 0.0, 0.04, 0.01, 0.02, 0.01, 0.08, 0.0, 0.01, 0.02, 0.0, 0.0, 0.0, 0.02], "other_optical_frequencies_cm-1": [], "highest_polar_longitudinal_frequency_cm-1": 822}, "measured": ["Measured: static permittivity 50 (ceramic).", "Measured: static permittivity 60 (perovskite layer, ceramic)."], "ground_state": {"method": "r²SCAN", "program": "dft", "energy_above_hull_meV_per_atom": 0, "magnetic_order": "none"}, "notes_on_the_results": {"notes": ["Of the 56.2 that the ions add to the mean permittivity, 7.49 comes from the vibration at 113 cm⁻¹ (kinetic energy 53% Ti and 39% La), 6.23 from that at 183 cm⁻¹ (44% Ti, 42% O and 14% La) and 5.72 from that at 46 cm⁻¹ (78% La and 14% O). The lowest vibration that adds 0.1 or more is at 38 cm⁻¹ (75% La and 15% O), and adds 4.06. The polar vibrations' mean frequency, weighted by what each adds and taken over inverse squares, is 82 cm⁻¹.", "The lowest optical vibration's kinetic energy is 75% La and 15% O, and the highest one's 87% O and 13% Ti."]}, "run_times": {"this_property": ["r²SCAN DFPT Γ-point phonons, permittivity and Born charges with their ground state (44 atoms, 18 k-points, 6×6×6 k-mesh for the field's response in a reduced basis): 2.8 h on 16 vCPUs (AMD EPYC)."]}}